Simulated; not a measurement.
{"title": "Cl* + H* → HCl(g), at neighbouring atoms of two dimers in one row (Ge–Cl and Ge–H) on otherwise H-covered Si₀.₇₅Ge₀.₂₅(001)-2×1, strained to the lattice of Si (−1.0%)", "sort": "recombinative desorption", "process": "epitaxy on Si₀.₇₅Ge₀.₂₅ from the vapour, or its doping, pretreatment or contamination", "equation": "Cl* + H* → HCl(g)", "surface": "H-covered Si₀.₇₅Ge₀.₂₅(001)-2×1, strained to the lattice of Si (−1.0%): rows of dimers, eight to a cell. Each dangling bond bears H, except at the reacting site. The site is neighbouring atoms of two dimers in one row (Ge and Ge), of which the first bears Cl and the second H. In the equation, * marks a group on the surface.", "series": [{"series": "recombinative desorption, as the crystal changes (reaction: Cl* + H* → HCl(g); face: (001)-2×1; cover of the other sites: H; strain: that of growth on Si; at neighbouring atoms of two dimers in one row (Ge–Cl and Ge–H))", "what_changes": "the crystal", "here": "Si₀.₇₅Ge₀.₂₅"}, {"series": "recombinative desorption, as the site's atoms change (reaction: Cl* + H* → HCl(g); crystal: Si₀.₇₅Ge₀.₂₅; face: (001)-2×1; cover of the other sites: H; site: neighbouring atoms of two dimers in one row; strain: that of growth on Si)", "what_changes": "the site's atoms", "here": "at neighbouring atoms of two dimers in one row (Ge–Cl and Ge–H)"}, {"series": "recombinative desorption, as the reaction changes (crystal: Si₀.₇₅Ge₀.₂₅; face: (001)-2×1; cover of the other sites: H; site: neighbouring atoms of two dimers in one row; site's atoms: Ge and Ge; strain: that of growth on Si)", "what_changes": "the reaction", "here": "Cl* + H* → HCl(g), at neighbouring atoms of two dimers in one row (Ge–Cl and Ge–H)"}, {"series": "recombinative desorption, as the site changes (reaction: Cl* + H* → HCl(g); crystal: Si₀.₇₅Ge₀.₂₅; face: (001)-2×1; cover of the other sites: H; site's atoms: Ge and Ge; strain: that of growth on Si)", "what_changes": "the site", "here": "at neighbouring atoms of two dimers in one row (Ge–Cl and Ge–H)"}, {"series": "recombinative desorption, as the cover of the other sites changes (reaction: Cl* + H* → HCl(g); crystal: Si₀.₇₅Ge₀.₂₅; face: (001)-2×1; strain: that of growth on Si; at neighbouring atoms of two dimers in one row (Ge–Cl and Ge–H))", "what_changes": "the cover of the other sites", "here": "H"}], "method": {"slab": "The slab has 7 atomic layers, and was built, before its strain, at the weighted mean of the r²SCAN+rVV10 lattice constants of Si and Ge. Its atoms are in one fixed random arrangement, apart from the site's, and other arrangements would give other values. Its lowest two layers are held, as is the underside's ending of H. The top's reconstruction and cover were chosen, and weren't tested against others. For this record DFT relaxed all but the 64 held atoms of the slab's 160 (Ge₃₀Si₈₂H₄₇Cl), in a periodic cell of 15.37 by 15.37 Å at 90° (2.36 nm²) that is 25 Å high.", "dft": "Plane-wave PAW DFT in our DFT code, with a cutoff of 510 eV (around which the plane waves fade out), the single k-point (0.25, 0.25), Gaussian smearing of 0.02 eV and a dipole correction. Each gas is one molecule in a box, at the same cutoff. Structures were converged on r²SCAN+rVV10's own forces, to 0.03 eV/Å unless a doubt says otherwise, by our optimiser, in which a learned potential only chooses the next point. Each energy is then a single point with a search for lower electronic states, magnetic ones included. The values in HSE06-D3(BJ), rev-vdW-DF2 and RPBE are such single points on r²SCAN+rVV10's structures, and not those methods' own minima or saddles. RPBE has no dispersion term, so can put a state that dispersion binds, as it does a large adsorbed molecule, far too high.", "search": "Paths were searched with the potential PET-MAD (PET-MAD-S 1.6, learned from r²SCAN without spin), with D3(BJ) added. From 1 choice of reacting atoms it relaxed 283 poses with the bonds half made, tried to climb from 1 of them to saddles, and drove the bonds from 30 other starts, and found 31 paths, repeats included. One of the lowest paths was then tried in DFT. A path, or another reaction altogether, may exist.", "zero_point_terms": "They are harmonic, from the vibrations of 11 atoms at and around the reacting bonds, with all the others held. Each is for r²SCAN+rVV10's own states, and needn't suit a method whose value is between others."}, "known_errors": ["This sort of step missed our check against measurements. Against 6 measured barriers to the desorption of H₂ from Si, Ge and diamond, and of HCl and HBr from Ge, with zero-point terms added and the lowest of our mechanisms for each, r²SCAN+rVV10 was off by 0.33 eV on average (15% of their mean size), and too high in 4. On the same structures the error was 0.34 eV (15%) in HSE06-D3(BJ), 0.43 eV (19%) in rev-vdW-DF2, 0.49 eV (21%) in RPBE. Of 8 differences over 0.3 eV between those cases, r²SCAN+rVV10 had the right sign in 8, and was off by 0.63 eV (39%) on average. Most of the references rest on desorption peaks with an assumed prefactor, and are uncertain by about 15%. The largest misses, on diamond, are each for one mechanism. ", "In 94 random steps of this kind, a second search with two to four times the tries found a path more than 0.1 eV lower, or one with no barrier, in 6, where barriers averaged 1.0 eV. Six slower ones hadn't ended, and neither search can find a mechanism that wasn't among its routes.", "On our structures, mostly of non-metals, VASP's single points repeated 133 of r²SCAN+rVV10's barriers to 0.008 eV on average (1% of their mean size), and 159 reaction energies to 0.012 eV (1%). A finer k-mesh moved such values by under 0.01 eV on average (under 1%), and by 0.17 eV at most.", "Energies are electronic ones, extrapolated to no smearing, with no zero-point, thermal or entropy terms and no spin–orbit coupling. They hold for this slab and coverage, and the slab's size wasn't varied for this case."], "reacting_bonds": {"where_the_product's_search_began": "the two groups join and leave", "bonds_to_form": ["Cl160–H159"], "bonds_to_break": ["Ge15–H159"], "bonds_free_to_break_or_stay": ["Ge11–Cl160"]}, "outcome": "No path for this step was found, so the barrier is unknown. One search ended thus: “The path has a hump, at which no saddle was found.” The product is the lowest that a separate search with the potential found, relaxed by DFT.", "values": [{"quantity": "barrier", "definition": "No path was found.", "eV": null}, {"quantity": "reaction energy", "definition": "The energy of the products apart less that of the surface before the step. It's negative where the step releases energy. The surface after is the lowest of 3 relaxed forms.", "eV": {"r²SCAN+rVV10": 2.42, "HSE06-D3(BJ)": 2.45, "rev-vdW-DF2": 2.25, "RPBE": 1.94}, "agreement": "The slab's 3 methods with dispersion agree on the sign, and span 0.20 eV, or 8% of r²SCAN+rVV10's value. RPBE, without dispersion, has the same sign as r²SCAN+rVV10.", "zero_point_term_to_add_eV": {"r²SCAN+rVV10": -0.06}}], "states": {"about": "All of these are r²SCAN+rVV10's, unless a key names another method. An atom's number is its place in the cell, and a bonded neighbour is any atom within about 1.3 times the sum of the covalent radii, which at a saddle can be a mere contact. Energies count from the surface before the step, with any arriving gas far away. Stiff vibrations are the harmonic ones above 1300 cm⁻¹, of the atoms around the reacting bonds alone. Bader's charges are left out where their basins were doubtful, and on a slab with covalent bonds between like atoms, where their signs can mislead. Löwdin's are on another scale, and are too positive by the electrons that their orbitals miss, as their mean shows. Atoms' moments are Hirshfeld's. A slab's gap and edges are those of the whole thin slab at its k-points, surface states and underside included, so they aren't the material's own. Those points omit Γ, so they can overstate even the slab's gap, and serve only to compare states. Where a molecule has no bound empty level, its LUMO is a state of its box. The dipole is the whole cell's, and is positive where its positive end is on top.", "in_order": [{"state": "the surface before the step", "is": "a minimum", "energy_eV": 0.0, "lengths_Å": {"Cl160–H159": 3.83, "Ge15–H159": 1.53, "Ge11–Cl160": 2.19}, "stiff_vibrations_per_cm": [2077, 2083, 2165], "bonded_neighbours_Å": {"Ge11": "Cl160 2.19, Si27 2.37, Ge23 2.42, Ge12 2.49", "Ge15": "H159 1.53, Si27 2.37, Si31 2.38, Si16 2.44", "H159": "Ge15 1.53", "Cl160": "Ge11 2.19"}, "loewdin_charges_e": {"Ge11": 0.29, "Ge15": 0.03, "H159": 0.0, "Cl160": -0.27, "mean of all atoms": 0.04}, "gap_eV": {"r²SCAN+rVV10": 1.96, "HSE06-D3(BJ)": 2.41}, "band_edges_from_the_vacuum_eV": {"r²SCAN+rVV10": {"highest_filled": -5.38, "lowest_empty": -3.42}, "HSE06-D3(BJ)": {"highest_filled": -5.61, "lowest_empty": -3.21}}, "dipole_e_Å": 0.01}, {"state": "the surface after the step", "is": "a minimum", "stiff_vibrations_per_cm": [2063, 2162], "bonded_neighbours_Å": {"Ge11": "Si27 2.38, Ge23 2.42, Ge12 2.51", "Ge15": "Si27 2.37, Si31 2.38, Si16 2.45"}, "loewdin_charges_e": {"Ge11": 0.0, "Ge15": -0.05, "mean of all atoms": 0.04}, "moments_muB": {"cell": 0.0, "Ge15": 0.52, "Ge11": -0.51}, "gap_eV": {"r²SCAN+rVV10": 0.99, "HSE06-D3(BJ)": 1.33}, "band_edges_from_the_vacuum_eV": {"r²SCAN+rVV10": {"highest_filled": -5.09, "lowest_empty": -4.1}, "HSE06-D3(BJ)": {"highest_filled": -5.25, "lowest_empty": -3.92}}, "dipole_e_Å": 0.21}, {"state": "the leaving gas", "is": "a molecule of HCl", "lengths_Å": {"Cl160–H159": 1.28}, "stiff_vibrations_per_cm": [2975], "bonded_neighbours_Å": {"H159": "Cl160 1.28", "Cl160": "H159 1.28"}, "loewdin_charges_e": {"H159": 0.28, "Cl160": -0.19, "mean of all atoms": 0.05}, "homo_lumo_gap_eV": {"r²SCAN+rVV10": 7.77, "HSE06-D3(BJ)": 8.29}}]}, "structures": {"about": "Positions in Å of the reacting groups and the atoms that hold them, with the vacuum along +z. The slab is periodic in its plane, so two bonded atoms may be printed a cell apart. The minima and saddles are r²SCAN+rVV10's.", "the surface before the step": "Ge11 8.43 7.73 15.16; Ge12 10.92 7.69 15.19; Ge15 8.42 11.55 15.19; Si16 10.86 11.53 15.16; Ge23 7.78 5.74 13.95; Si27 7.82 9.65 13.90; Si31 7.81 13.46 13.90; H159 7.84 11.55 16.61; Cl160 7.59 7.78 17.18", "the surface after the step": "Ge11 8.40 7.72 15.25; Ge12 10.91 7.69 15.19; Ge15 8.43 11.56 15.15; Si16 10.87 11.53 15.15; Ge23 7.79 5.77 13.95; Si27 7.80 9.61 13.95; Si31 7.80 13.47 13.88"}, "run_times": ["relaxations with the learned potential PET-MAD and D3(BJ) (160 atoms): 29 s on 8 vCPUs (AMD EPYC).", "search for the step's paths with the learned potential PET-MAD and D3(BJ), 2 runs (160 atoms): 945 to 4,043 s each on 16 vCPUs (AMD EPYC, Intel Xeon).", "r²SCAN+rVV10 relaxation in our DFT code, with the learned potential PET-MAD choosing the steps, 4 runs (158 to 160 atoms): 85 to 265 s each on 16 vCPUs (AMD EPYC, Intel Xeon).", "r²SCAN+rVV10 single point in our DFT code, with a search for lower electronic states, 5 runs (158 to 160 atoms): 171 to 560 s each on 16 vCPUs (AMD EPYC, Intel Xeon).", "r²SCAN+rVV10 search for saddles and their ends in our DFT code, with the learned potential PET-MAD choosing the steps, 2 runs (160 atoms): 6,806 to 8,977 s each on 16 vCPUs (AMD EPYC, Intel Xeon).", "search for the lowest product with the learned potential PET-MAD and D3(BJ) (160 atoms): 207 s on 16 vCPUs (AMD EPYC).", "r²SCAN+rVV10 relaxation of a molecule in our DFT code, with the learned potential PET-MAD choosing the steps (2 atoms): 19 s on 8 vCPUs (Intel Xeon).", "r²SCAN+rVV10 single point of a molecule in our DFT code, with a search for lower electronic states (2 atoms): 21 s on 8 vCPUs (Intel Xeon).", "rev-vdW-DF2 single point of a molecule in our DFT code, with a search for lower electronic states (2 atoms): 22 s on 8 vCPUs (Intel Xeon).", "RPBE single point of a molecule in our DFT code, with a search for lower electronic states (2 atoms): 8 s on 8 vCPUs (AMD EPYC).", "HSE06-D3(BJ) single point of a molecule in our DFT code, with a search for lower electronic states (2 atoms): 23 s on 8 vCPUs (Intel Xeon).", "rev-vdW-DF2 single point in our DFT code, with a search for lower electronic states, 2 runs (158 to 160 atoms): 130 to 289 s each on 16 vCPUs (Intel Xeon).", "RPBE single point in our DFT code, with a search for lower electronic states, 2 runs (158 to 160 atoms): 113 to 180 s each on 16 vCPUs (AMD EPYC).", "HSE06-D3(BJ) single point in our DFT code, with a search for lower electronic states, 2 runs (158 to 160 atoms): 24 to 29 s each on one H200.", "r²SCAN+rVV10 force constants by finite differences in our DFT code, 2 runs (158 to 160 atoms): 1,124 to 3,675 s each on 16 vCPUs (AMD EPYC).", "r²SCAN+rVV10 force constants by finite differences in our DFT code (2 atoms): 28 s on 8 vCPUs (AMD EPYC)."]}